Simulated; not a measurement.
{"formula": "K2CmF7", "space_group": "C2/c", "property": "relaxed structure and formation energy", "method": {"name": "r²SCAN", "program": "dft", "known_error": "On compounds of Pa to Cm in our tests, with or without rVV10, it missed over 50 measured formation enthalpies by 0.07 to 0.08 eV per atom and 147 volumes by 2.2% on average."}, "notes": ["DFT took every step of the relaxation. No distortion of lower symmetry was looked for, except any that an order of spins or orbitals brings, so the crystal may be unstable against one.", "The values with spin–orbit coupling rest on a further run, with no atom moved and the spins started along c. All the others leave it out. With Pa to Cm we haven't tested the coupling's effect on the formation energy against measurement, and it can differ much between functionals and between programs.", "The hull is built from a list of measured and predicted phases of these elements, in the same method. Most of those were relaxed by a learned potential and then loosely by DFT, which in a few left the potential's cell as it was.", "In our tests the cohesive energies of Th to Cm missed by up to 1 eV per atom.", "The density takes Cm's mass number as 247.", "A label such as F1 counts that element's sites, in the structure's order.", "The formation energy is relative to bcc K, antiferromagnetic distorted double hcp Cm and F₂ molecules.", "Our list of phases has no other structure of this formula, so none was compared.", "Nearly all the compounds of Cm from which the hull is built are copies of like elements' compounds, so a missing competing phase is likelier than usual.", "A partly filled 5f shell has several states in r²SCAN, and a calculation can end in one that is up to 0.1 eV per atom above the lowest, with another gap and another ranking of the magnetic orders.", "The moments on curium are the spins alone, without the orbital moment, which opposes the spin and is usually as large or larger. The real moments on curium, and their order, may be quite different, or they may vanish.", "Curium has no stable isotope, so this crystal is radioactive.", "r²SCAN can choose the wrong magnetic order, or give one to a crystal that really has none."], "structure": {"cell": {"a": 13.659, "b": 6.647, "c": 8.009, "beta": 125.49}, "sites": [["K", "8f", 0.1728, 0.0126, 0.2376], ["Cm", "4e", 0, 0.5202, 0.25], ["F", "4e", 0, 0.8448, 0.25], ["F", "8f", 0.0774, 0.3673, 0.0719], ["F", "8f", 0.1101, 0.2585, 0.4342], ["F", "8f", 0.1821, 0.4003, 0.8732]], "relaxed_in": "r²SCAN", "before_relaxation": {"source": "a guess, made by putting other elements into another crystal's structure, with its cell estimated from like compounds, by learned potentials and a fit to DFT's volumes", "space_group": "C2/c", "cell": {"a": 13.422, "b": 6.659, "c": 8.028, "beta": 125.72}, "sites": [["K", "8f", 0.1733, 0.0115, 0.2382], ["Cm", "4e", 0, 0.5238, 0.25], ["F", "4e", 0, 0.8488, 0.25], ["F", "8f", 0.0786, 0.3697, 0.0711], ["F", "8f", 0.1139, 0.2731, 0.4336], ["F", "8f", 0.1802, 0.387, 0.8625]]}}, "values": {"formation_energy_eV_per_atom": -2.99, "energy_above_hull_meV_per_atom": 53, "cohesive_energy_eV_per_atom": 4.15, "band_gap_eV": 0.2, "gap_is_direct": false, "least_direct_gap_eV": 0.23, "density_g_per_cm3": 5.14, "volume_Å3_per_atom": 14.8, "magnetic_order": "ferromagnetic", "kind_of_order_is_decided_in_this_method": true, "net_moment_μB_per_formula_unit": 5.0, "formation_energy_with_spin_orbit_eV_per_atom": -3.038, "band_gap_with_spin_orbit_eV": 0.22, "dimensions_of_bonding": 3, "is_polar": false, "nearest_neighbours_Å": {"Cm–F": 2.14, "K–F": 2.65}, "neighbours": {"K": "10 F at 2.65 to 3.32 Å [1 more F at 3.65 Å]", "Cm": "9 F at 2.14 to 2.44 Å", "F1": "1 Cm at 2.16 Å and 4 K (2 at 2.66 and 2 at 3.32 Å)", "F2": "2 Cm at 2.27 and 2.44 Å and 2 K at 2.65 and 2.98 Å", "F3": "1 Cm at 2.21 Å and 3 K (2 at 2.73 and 1 at 2.99 Å)", "F4": "1 Cm at 2.14 Å and 3 K (1 at 2.65, 1 at 2.66 and 1 at 2.93 Å)"}, "shortest_distances_of_other_pairs_Å": {"K–K": 3.88, "K–Cm": 3.95}, "lowest_mixture_of_other_formulas": [{"formula": "K2CmF6", "space_group": "Immm", "share_of_atoms": 0.9, "formation_energy_eV_per_atom": -3.376, "structure_is_by_analogy": true}, {"formula": "F2", "space_group": "C2/c", "share_of_atoms": 0.1, "formation_energy_eV_per_atom": -0.048, "structure_is_from": "the Materials Project"}], "energy_above_that_mixture_meV_per_atom": 53}, "notes_on_the_results": {"notes": ["Through its 9 F, Cm shares edges with 2 Cm. That count leaves out K.", "The relaxed crystal is itself among the listed phases, one built by analogy with a form of K₂PuF₇.", "The band gap is indirect, from the zone-boundary point k = (1, 0, 0) to a point near k = (1.03, 0, −0.35). Both edges of the gap belong to the majority spin. The least direct gap within one spin lies at the zone-boundary point k = (1, 0, 0). r²SCAN puts the filled 5f levels of curium too high and the empty ones too low, so the real gap may be much wider than r²SCAN's, as it was by 1.5 to 2 eV in our tests of three dioxides. Here k is in the reciprocal axes of the conventional cell.", "Spin–orbit coupling changes the gap by at most a third, and on average narrows the direct gaps by under a third of the least one, so the bands are taken not to be inverted by it."]}, "run_times": {"relaxation_and_ground_state": ["r²SCAN single point (20 atoms, 36 k-points, spin-polarised): 47 s on 4 vCPUs (AMD EPYC).", "r²SCAN single point, 28 runs (spin-polarised): from 13 s (20 atoms, 48 k-points, light settings) to 6.1 min (80 atoms, 12 k-points, light settings) on 16 vCPUs, summing to 35 min.", "r²SCAN relaxation (20 atoms, 72 k-points, spin-polarised, 8 steps): 1.9 min on 16 vCPUs (AMD EPYC).", "r²SCAN single point with band energies, 3 runs (20 atoms, spin-polarised): from 19 s (45 k-points, bands at 17 k-points) to 1.8 min (144 k-points, bands at 116 k-points) on 16 vCPUs, summing to 2.8 min.", "r²SCAN+SOC single point with band energies, 2 runs (20 atoms, 45 k-points): 99 s (bands at 17 k-points) and 7.6 min (with a search for the band edges over many further k-points) on 16 vCPUs (AMD EPYC).", "Together these used 13 vCPU-hours."]}}